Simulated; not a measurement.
{"formula": "ZrTiBi", "space_group": "I4/mmm", "property": "orbital make-up of the electronic states", "method": {"name": "r²SCAN, with Löwdin's projections of the states", "program": "our DFT code", "known_error": "In our tests on 61 crystals, our DFT code and VASP agreed within 0.05 eV on a centre and 1 point on a share nine times in ten, but another choice of orbitals often changes a share by 10 to 60% of itself, and typically moves a centre by 0.1 eV, or by 0.3 for an early metal's d and 0.7 for a metal's p."}, "notes": ["Our DFT code projects the states on free atoms' orbitals, made orthogonal by Löwdin's method, and our own script averages over energy, so counts and shares are approximate.", "A shell's centre is the mean energy of the middle 80% of its filled states, over all its element's atoms, and its marks are the means around their 10% and 90% points. Its count includes its share of the bonds, so a formally empty shell has one too.", "Energies are from the Fermi level, and states are counted down to −17 eV. A shell may have gaps between its marks, so its centre is a mean and needn't be a level. Weight in a distant band can pull a mark far out, and the centre too.", "Densities of states are of both spins, and are converged to about 5%, except beside narrow peaks and in dips. Those at the Fermi level are averaged over about 0.1 eV, so beside a steep edge they take in its tail.", "The rest of the states lies in shells that aren't named, such as most elements' outer s, or in no orbital, as between the atoms. Most metals' empty p shells aren't projected on, so their neighbours' counts and shares take in part of that weight.", "These states are calculated without spin–orbit coupling, which would split Bi 6p."], "caution": "The crystal's structure or ground state is in some doubt; see the notes after the results.", "values": {"filled_shells": {"Zr 4d": {"electrons_per_atom": 3.3, "centre_eV": -2.04, "lower_mark_eV": -5.7, "upper_mark_eV": -0.5}, "Ti 3d": {"electrons_per_atom": 3.0, "centre_eV": -1.44, "lower_mark_eV": -3.9, "upper_mark_eV": -0.4}, "Bi 6s": {"electrons_per_atom": 1.6, "centre_eV": -12.14, "lower_mark_eV": -12.6, "upper_mark_eV": -10.9}, "Bi 6p": {"electrons_per_atom": 3.7, "centre_eV": -3.9, "lower_mark_eV": -5.4, "upper_mark_eV": -2.5}}, "states_at_the_fermi_level_per_eV_per_atom": 0.47, "mean_states_per_eV_per_atom_in_ranges_from_the_fermi_level": {"−1.5 to 0 eV": 0.86, "−0.3 to 0 eV": 0.45, "0 to 0.3 eV": 0.6, "0 to 1.5 eV": 0.92}, "shares_at_the_fermi_level_percent": {"Zr 4d": 52, "Ti 3d": 38, "Bi 6p": 5, "the rest": 5}, "states_at_the_fermi_level_per_eV_per_atom_of_its_element": {"Zr 4d": 0.73, "Ti 3d": 0.52, "Bi 6s": 0.005, "Bi 6p": 0.072}}, "structure": {"cell": {"a": 4.101, "c": 15.692}, "sites": [["Zr", "4e", 0, 0, 0.1757], ["Ti", "4c", 0, 0.5, 0], ["Bi", "4e", 0, 0, 0.367]], "relaxed_in": "r²SCAN", "starting_structure": "a calculated one from the Open Quantum Materials Database"}, "ground_state": {"method": "r²SCAN", "program": "our DFT code", "energy_above_hull_meV_per_atom": 9, "magnetic_order": "antiferromagnetic"}, "notes_on_the_results": {"notes": ["Within 1.5 eV of the Fermi level the density of states, per eV and atom and averaged over about 0.1 eV, is highest (1.42) at the upper end of that range. Within 1.5 eV of the Fermi level it is lowest (0.41) at −0.10 eV.", "The remaining notes are on the crystal's structure and ground state.", "Only some starts reach its moments, and DFT often gives such a metal moments that the real one lacks, so this one's may not be real.", "In its magnetic order, a distortion strains the crystal by up to 0.4%, which is averaged out in the structure that is given."]}, "run_times": {"this_property": ["Our DFT code, r²SCAN single point with density of states, 2 runs (12 atoms, 294 k-points, 1,584-point k-mesh for the density of states, spin-polarised): 1.8 to 2.4 min each on 16 vCPUs (AMD EPYC)."]}}